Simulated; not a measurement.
{"formula": "Sr3Ru2O7", "space_group": "I4/mmm", "property": "relaxed structure and formation energy", "method": {"name": "r²SCAN", "program": "dft", "known_error": "On oxides and halides in our tests, it missed measured formation enthalpies by 0.07 eV per atom and volumes by 1% on average. Its competing phases and elements may have used any of our builds. Put on one zero, their energies agreed within 0.13 meV per atom in nine of ten, but about one magnetic run in fifty ended in another state."}, "notes": ["A learned potential took the relaxation's first steps, and DFT finished it. No distortion of lower symmetry was looked for, except any that an order of spins or orbitals brings, so the crystal may be unstable against one.", "The hull is built from a list of measured and predicted phases of these elements, in the same method. Most of those were relaxed by a learned potential and then loosely by DFT, which in a few left the potential's cell as it was.", "In our tests the cohesive energies of 22 transition metals missed by 0.4 eV per atom on average, and a compound carries its elements' errors in proportion.", "The states at the Fermi level are averaged over about 0.1 eV.", "A label such as Sr1 counts that element's sites, in the structure's order.", "The formation energy is relative to fcc Sr (ferromagnetic in r²SCAN, unlike the real metal; the moments lower that metal by about 8 meV per Sr atom), hcp Ru and O₂ molecules.", "A real form can lie above another if it is made at high pressure or temperature. DFT can also misrank two forms, as r²SCAN puts rutile above anatase, and hcp Co above bcc.", "Without a U, r²SCAN can turn an insulating oxide or halide with moments into a metal.", "The calculation leaves out spin–orbit coupling, which is strong on Ru, and can change or remove the moments, and with them the order and any gap.", "r²SCAN can give a metal moments that are too large, or that the real one lacks, and can choose the wrong order."], "caution": "Some of these results are doubtful; see the notes after them.", "values": {"formation_energy_eV_per_atom": -2.227, "energy_above_hull_meV_per_atom": 6, "cohesive_energy_eV_per_atom": 5.38, "band_gap_eV": 0.0, "states_at_fermi_level_per_eV_per_atom": 0.18, "unenhanced_sommerfeld_coefficient_mJ_per_K2_per_mol_of_atoms": 0.41, "density_g_per_cm3": 6.08, "volume_Å3_per_atom": 13.13, "magnetic_order": "ferromagnetic", "kind_of_order_is_decided_in_this_method": false, "net_moment_μB_per_formula_unit": 4.1, "dimensions_of_bonding": 3, "is_polar": false, "nearest_neighbours_Å": {"Ru–O": 1.97, "Sr–O": 2.44}, "neighbours": {"Sr1": "12 O (8 at 2.78 and 4 at 2.79 Å) [SrO₁₂ cuboctahedron]", "Sr2": "9 O (1 at 2.44, 4 at 2.65 and 4 at 2.80 Å)", "Ru": "6 O (4 at 1.97, 1 at 1.98 and 1 at 1.99 Å) [RuO₆ octahedron]", "O1": "2 Ru at 1.98 Å (180° apart) and 4 Sr at 2.79 Å", "O2": "1 Ru at 1.99 Å and 5 Sr (1 at 2.44 and 4 at 2.80 Å)", "O3": "2 Ru at 1.97 Å (179° apart) and 4 Sr (2 at 2.65 and 2 at 2.78 Å)"}, "shortest_distances_of_other_pairs_Å": {"Sr–Ru": 3.29, "Sr–Sr": 3.73, "Ru–Ru": 3.94}, "lowest_mixture_of_other_formulas": [{"formula": "Sr4Ru3O10", "space_group": "Cmce", "share_of_atoms": 0.708, "formation_energy_eV_per_atom": -2.18, "structure_is_from": "the Materials Project"}, {"formula": "Sr2RuO4", "space_group": "Cmce", "share_of_atoms": 0.292, "formation_energy_eV_per_atom": -2.356, "structure_is_by_analogy": true}], "energy_above_that_mixture_meV_per_atom": 5}, "measured": ["Measured on Sr3Ru2O7 (Ccce): Sommerfeld coefficient 18.3 mJ/(K²·mol of atoms) (zero magnetic field, low-temperature C/T).", "Measured on Sr3Ru2O7 (Ccce): Sommerfeld coefficient 18.3 mJ/(K²·mol of atoms) (zero field, specific heat).", "Measured: volume 12.96 Å³/atom (diffraction)."], "structure": {"cell": {"a": 3.942, "c": 20.278}, "sites": [["Sr", "2a", 0, 0, 0], ["Sr", "4e", 0, 0, 0.1837], ["Ru", "4e", 0, 0, 0.4024], ["O", "2b", 0, 0, 0.5], ["O", "4e", 0, 0, 0.3043], ["O", "8g", 0, 0.5, 0.0963]], "relaxed_in": "r²SCAN", "before_relaxation": {"source": "a calculated one from the Materials Project", "space_group": "I4/mmm", "cell": {"a": 3.948, "c": 20.295}, "sites": [["Sr", "2a", 0, 0, 0], ["Sr", "4e", 0, 0, 0.1838], ["Ru", "4e", 0, 0, 0.4024], ["O", "2b", 0, 0, 0.5], ["O", "4e", 0, 0, 0.3043], ["O", "8g", 0, 0.5, 0.0965]]}}, "notes_on_the_results": {"notes": ["Through its 12 O, Sr1 shares faces with 6 Sr and 8 Ru, and corners with 12 Sr. Through its 9 O, Sr2 shares faces with 5 Sr and 4 Ru, edges with 4 Sr, and corners with 8 Sr and 1 Ru. Through its 6 O, Ru shares faces with 8 Sr, and corners with 1 Sr and 5 Ru (Ru–O–Ru 179 to 180°).", "The crystal lies 6 meV per atom above another structure of this formula, one from the Materials Project in space group Ccce. That structure has a formation energy of −2.233 eV per atom and 13.1 Å³ per atom, and is listed with 24 atoms in its primitive cell. On its own mesh of k-points, that structure's gap is zero in r²SCAN (a full calculation may find another magnetic order, and a gap that differs by about 1 eV). The Materials Project or the COD lists a sample in that space group.", "The relaxed crystal is itself among the listed phases, one from the Materials Project, and the Materials Project or the COD lists a sample in its space group.", "The magnetic order is undecided, since the lowest states are too close to rank with confidence.", "Its electrons could fill whole bands, but these overlap the next by at least 1.87 eV."]}, "run_times": {"relaxation_and_ground_state": ["r²SCAN single point, 13 runs: from 7 s (12 atoms, 243 k-points, light settings) to 49 s (24 atoms, 100 k-points, spin-polarised, light settings) on 4 vCPUs, summing to 5.4 min.", "r²SCAN single point, 5 runs (spin-polarised): from 6 s (24 atoms, 100 k-points, light settings) to 71 s (48 atoms, 144 k-points, light settings) on 16 vCPUs, summing to 2.6 min.", "r²SCAN relaxation, 3 runs (12 atoms, spin-polarised): from 32 s (256 k-points, 7 steps) to 96 s (675 k-points, 4 steps) on 4 vCPUs (Intel Xeon), summing to 3.0 min.", "r²SCAN relaxation, 2 runs (48 atoms, spin-polarised): 70 s (80 k-points, 6 steps) and 95 s (180 k-points, 5 steps) on 16 vCPUs (AMD EPYC).", "r²SCAN single point with band energies (12 atoms, 784 k-points, bands at 157 k-points, spin-polarised): 88 s on 4 vCPUs (Intel Xeon).", "Together these used 2.1 vCPU-hours."]}}